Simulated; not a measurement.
{"formula": "WO3", "space_group": "P2_1/c", "property": "a dopant's or impurity's charge states, levels and formation energy", "of": {"defect": "Ca on W's site"}, "series": ["Guests on W's site in WO3 (P2_1/c)", "Ca on W's site in different crystals"], "results": {"r²SCAN": {"method": {"name": "r²SCAN supercell at one k-point, searched from several starting structures in PBEsol, corrected for its size, and set against HSE06's band edges, with the energies of the states that are stable or nearly so from a larger supercell of 160 atoms", "program": "VASP 6.6.1 for the supercells and the alignment of the band edges, and our DFT code for the host's permittivities, gap in HSE06 and competing phases, with our own scripts for the search, the relaxations and the size correction", "known_error": "As it's run here, against 16 measured levels of s and p elements on a site (12 in Si or Ge), this method was 0.09 eV off on average, or 7% of the gap (34% at worst), where guessing mid-gap is 31% off. That passed our mark. It gave no value for 2 more. The tests of the method as it's run here weren't blind: the calculation, and our rules for which values count, were refined after results on those cases had been seen, though nothing was fitted to them. Formation energies were checked only for 8 interstitial 3d metals in Si, and were 0.43 eV (16%) from measured ones on average, and mostly too low.", "formation_energies": "They are VASP's, all raised by 0.40 eV, which is our DFT code's difference from it on single points at a charge of −2, each with its own elements. That is because VASP's PAW files here are lighter. The codes' difference can change with the guest's valence and bonds, so at another charge most of that shift may not apply."}, "values": {"host_band_gap_in_HSE06_eV": 3.1, "stable_charges": [-2, -4], "further_charges_may_be_stable": true, "transition_levels": [{"charges": "-2/-4", "above_valence_band_eV": 1.71, "below_conduction_band_eV": 1.4}], "formation_energy_with_fermi_level_at_valence_band_top_eV": {"-2": 9.89, "-4": 13.3}, "formation_energy_with_fermi_level_in_mid_gap_eV": 6.78, "growth_for_these_energies": {"favours_the_defect": "most", "chemical_potentials_from_elements_at_0_K_eV": {"Ca": -6.87, "W": -5.96}, "in_equilibrium_with": ["O₂ gas at 1000 K and 1 bar", "solid CaWO₄ from the Materials Project"]}}, "bader_charges": {"method": "Bader's partition of r²SCAN's density in our DFT code, on VASP's structures and spins, in units of e. They are usually much smaller than formal charges.", "by_the_cell's_charge": {"−2": {"guest": 1.64, "atom_that_it_replaces": 3.18, "nearest_neighbours": [{"element": "O", "count": 6, "mean_charge": -0.95, "in_the_perfect_crystal": -1.06}]}, "−4": {"guest": 1.61, "atom_that_it_replaces": 3.18, "nearest_neighbours": [{"element": "O", "count": 6, "mean_charge": -1.04, "in_the_perfect_crystal": -1.06}]}}}, "second_code": {"method": "Our DFT code repeated the stable states in r²SCAN as single points on VASP's structures and spins, with its own PAW files and its own energies of the elements. It then searched each for a lower electronic state, with the spin free and the atoms held. The structures, the band edges, any change in a larger supercell and any hydrogen-like estimate are taken from the first calculation, so those aren't checked.", "levels_above_valence_band": {"(−2/−4)": {"VASP_eV": 1.71, "dft_eV": 1.73, "difference_as_percent_of_the_gap": 0.7}}, "formation_energy_from_the_elements_in_mid_gap": {"VASP_eV": 5.47, "dft_eV": 5.87, "difference_as_percent": 7.2}, "search_by_charge": {"−2": "It found no state more than 0.05 eV lower.", "−4": "It found no state more than 0.05 eV lower."}}}, "HSE06": {"method": {"name": "HSE06 supercell at one k-point, with the atoms relaxed from where r²SCAN left them after a search in PBEsol, and corrected for its size, with r²SCAN's changes of energy in a larger supercell of 160 atoms", "program": "Our DFT code, after the semilocal runs in VASP 6.6.1, with our own scripts for the search, the relaxations and the size correction", "known_error": "As it's run here, against 18 measured levels of s and p elements on a site (13 in Si or Ge), this method was 0.08 eV off on average, or 9% of the gap (36% at worst), and mostly too high, where guessing mid-gap is 32% off. That passed our mark. The tests of the method as it's run here weren't blind: the calculation, and our rules for which values count, were refined after results on those cases had been seen, though nothing was fitted to them."}, "values": {"host_band_gap_eV": 3.17, "stable_charges": null, "transition_levels": [{"charges": "0/-1", "above_valence_band_eV": null, "below_conduction_band_eV": null}, {"charges": "-1/-2", "above_valence_band_eV": null, "below_conduction_band_eV": null}, {"charges": "-2/-4", "above_valence_band_eV": 1.81, "below_conduction_band_eV": 1.35}]}}, "DD-RSH-CAM": {"method": {"name": "DD-RSH-CAM supercell at one k-point, with the atoms relaxed from where r²SCAN left them after a search in PBEsol, and corrected for its size, with r²SCAN's changes of energy in a larger supercell of 160 atoms", "program": "Our DFT code, after the semilocal runs in VASP 6.6.1, with our own scripts for the search, the relaxations and the size correction", "known_error": "As it's run here, against 16 measured levels of s and p elements on a site (13 in Si or Ge), this method was 0.10 eV off on average, or 10% of the gap (42% at worst), and mostly too high, where guessing mid-gap is 31% off. That passed our mark. It gave no value for 2 more. The tests of the method as it's run here weren't blind: the calculation, and our rules for which values count, were refined after results on those cases had been seen, though nothing was fitted to them."}, "values": {"host_band_gap_eV": 3.86, "stable_charges": null, "transition_levels": [{"charges": "0/-1", "above_valence_band_eV": null, "below_conduction_band_eV": null}, {"charges": "-1/-2", "above_valence_band_eV": null, "below_conduction_band_eV": null}, {"charges": "-2/-4", "above_valence_band_eV": 2.43, "below_conduction_band_eV": 1.43}]}}}, "formation_energy_from_the_elements_in_mid_gap": {"about": "The guest comes from its element at 0 K, and any atom that it replaces returns to its own, so no compound limits their chemical potentials. The Fermi level is in the middle of HSE06's gap, and each method has its own lowest charge there. The elements have r²SCAN's structures and magnetic orders in each method, but for weak moments and moves worth under 0.05 eV, and any change that r²SCAN found in a larger supercell is added in each. Unless it's noted otherwise, the r²SCAN and rev-vdW-DF2 values are VASP's, shifted by our DFT code's difference from it on single points in r²SCAN. The HSE06 value comes from the same code and supercells as its levels, with no dispersion forces. The rev-vdW-DF2 value comes from single points in VASP on r²SCAN's structures and spins, at each charge within 0.5 eV of the lowest in r²SCAN. HSE06's and rev-vdW-DF2's formation energies haven't been checked against measurements. The shift of VASP's values is 0.40 eV upwards.", "r²SCAN": {"program": "VASP, shifted towards our DFT code", "charge": -2, "energy_eV": 5.87}, "HSE06": {"no_value": "It isn't settled in this method."}, "rev-vdW-DF2": {"program": "VASP, shifted towards our DFT code", "charge": -2, "energy_eV": 5.55}, "agreement": {"on_the_sign": "they agree", "spread_eV": 0.32, "spread_as_percent_of_the_mean_size": 6}}, "explaining_quantities": {"about": "These are for the first supercell, and the charges that came out stable, except those whose energy is only an estimate. Each functional relaxes from the last one's structure, and stops once it's predicted to gain under 8 meV more (16 in r²SCAN, after its first step), so distances may be a few hundredths of an Å off its own minimum, or still the last one's. One k-point can split bonds that should be equal, by as much as 6% for a soft centre in a narrow gap, and so a splitting of that size doesn't show a real distortion. A guest's move off its site may be false too. Orbitals are Kohn–Sham ones at the supercell's one k-point, which misses the band edges, and count from that functional's own valence-band top with no correction for the cell's charge, so they aren't transition levels. The nearest atoms needn't all be bonded.", "host_band_edges_on_r²SCAN's_structure_with_the_mean_potentials_aligned": {"r²SCAN": {"valence_band_top_eV": 0.0, "conduction_band_bottom_eV": 2.1}, "HSE06": {"valence_band_top_eV": -0.67, "conduction_band_bottom_eV": 2.43}}, "host_static_permittivity_in_r²SCAN_principal_values": [10.3, 37.6, 60.6], "r²SCAN": {"moments_and_shares": "within VASP's atomic spheres", "nearest_atoms_of_the_replaced_atom_Å": {"O": [1.76, 1.81, 1.82, 1.99, 2.02, 2.18]}, "by_charge": {"-2": {"nearest_atoms_Å": {"O": [2.17, 2.22, 2.22, 2.22, 2.36, 2.41]}, "guest_off_its_site_Å": 0.2, "largest_move_of_a_host_atom_Å": 0.99, "the_cell's_moment_μB": 0, "highest_filled_orbital": {"eV": 0.16, "percent_on_the_guest": 0}, "lowest_empty_orbital": {"eV": 2.16, "percent_on_the_guest": 0}}, "-4": {"nearest_atoms_Å": {"O": [2.18, 2.19, 2.21, 2.22, 2.22, 2.35]}, "guest_off_its_site_Å": 0.11, "largest_move_of_a_host_atom_Å": 0.43, "the_cell's_moment_μB": 0, "highest_filled_orbital": {"eV": 0.01, "percent_on_the_guest": 0}, "lowest_empty_orbital": {"eV": 2.23, "percent_on_the_guest": 0}}}}, "HSE06": {"moments_and_shares": "Hirshfeld's and Voronoi's, in our DFT code", "nearest_atoms_of_the_replaced_atom_Å": {"O": [1.74, 1.8, 1.81, 1.98, 2.01, 2.18]}, "by_charge": {"-2": {"is_settled": false, "nearest_atoms_Å": {"O": [2.21, 2.21, 2.21, 2.35, 2.4]}, "guest_off_its_site_Å": 0.2, "largest_move_of_a_host_atom_Å": 1.0, "the_cell's_moment_μB": 0, "highest_filled_orbital": {"eV": 0.14, "percent_on_the_guest": 0}, "lowest_empty_orbital": {"eV": 3.21, "percent_on_the_guest": 0}}, "-4": {"is_settled": false, "nearest_atoms_Å": {"O": [2.16, 2.17, 2.19, 2.2, 2.21, 2.34]}, "guest_off_its_site_Å": 0.1, "largest_move_of_a_host_atom_Å": 0.43, "the_cell's_moment_μB": 0, "highest_filled_orbital": {"eV": -0.05, "percent_on_the_guest": 0}, "lowest_empty_orbital": {"eV": 3.27, "percent_on_the_guest": 0}}}}, "DD-RSH-CAM": {"moments_and_shares": "Hirshfeld's and Voronoi's, in our DFT code", "nearest_atoms_of_the_replaced_atom_Å": {"O": [1.73, 1.79, 1.8, 1.97, 1.99]}, "by_charge": {"-2": {"is_settled": false, "nearest_atoms_Å": {"O": [2.19, 2.2, 2.21, 2.35, 2.39]}, "guest_off_its_site_Å": 0.21, "largest_move_of_a_host_atom_Å": 1.04, "the_cell's_moment_μB": 0, "highest_filled_orbital": {"eV": 0.09, "percent_on_the_guest": 0}, "lowest_empty_orbital": {"eV": 3.94, "percent_on_the_guest": 0}}, "-4": {"is_settled": false, "nearest_atoms_Å": {"O": [2.16, 2.18, 2.19, 2.2, 2.34]}, "guest_off_its_site_Å": 0.1, "largest_move_of_a_host_atom_Å": 0.46, "the_cell's_moment_μB": 0, "highest_filled_orbital": {"eV": -0.15, "percent_on_the_guest": 0}, "lowest_empty_orbital": {"eV": 4.01, "percent_on_the_guest": 0}}}}}, "structure": {"host": {"relaxed_in": "r²SCAN", "relaxed_by": "our DFT code", "cell": {"a": 5.285, "b": 5.195, "c": 7.74, "beta": 91.36}, "sites": [["W", "4e", 0.2458, 0.2352, 0.2141], ["O", "4e", 0.0393, 0.5369, 0.2825], ["O", "4e", 0.2482, 0.1853, 0.494], ["O", "4e", 0.469, 0.5314, 0.7175]], "starting_structure": "a calculated one from the Materials Project"}, "defect_in_r²SCAN": {"supercell_vectors_Å": [[0.0, -10.39, 0.0], [10.571, 0.0, 0.012], [5.093, -5.195, 7.743]], "the_16_nearest_atoms_from_the_guest_by_charge_Å": {"-2": [["O", -1.77, -1.25, -0.05], ["O", -1.13, 1.71, 0.85], ["O", 1.3, -1.8, 0.05], ["O", 1.78, 1.09, 0.77], ["O", -0.45, 0.81, -2.17], ["O", 0.02, -0.55, 2.35], ["O", 1.69, -1.15, -3.02], ["O", -0.87, -1.62, -3.16], ["W", -2.47, -2.71, 0.67], ["O", -1.35, 0.9, -3.37], ["O", -2.58, 2.3, -1.45], ["W", -2.68, 2.52, 0.75], ["O", 1.17, 3.59, 0.15], ["W", 0.39, -0.09, -3.78], ["O", 2.73, 2.17, -1.55], ["W", 2.81, 2.49, 0.69]], "-4": [["O", -1.84, -1.13, -0.27], ["O", 1.23, -1.78, -0.31], ["O", -1.09, 1.82, 0.6], ["O", 1.8, 1.12, 0.66], ["O", 0.08, 0.61, -2.14], ["O", -0.02, -0.52, 2.3], ["W", -2.49, -2.61, 0.46], ["W", 2.57, -2.64, 0.45], ["W", -2.67, 2.58, 0.47], ["O", -2.47, 2.23, -1.75], ["O", -0.96, -3.64, 0.42], ["W", 2.77, 2.55, 0.48], ["O", 1.14, 3.65, -0.06], ["O", -0.98, -1.47, -3.4], ["O", 3.73, -1.0, -0.03], ["O", 2.64, 2.23, -1.73]]}}}, "notes": {"on all the methods": ["Charges from −2 to −4 were calculated, in a supercell of 64 atoms whose images lie 10.4 Å apart. There, at one mean-value k-point, away from Γ, VASP relaxed 53 defect structures with PBEsol, and then, with r²SCAN, the best at each charge that the defect held. A relaxation stops, often at its first step in the second functional, once it is predicted to gain under 4 meV more in the first or 8 meV in the second (16 after its first step), and that gain is counted. One that runs out of steps may have up to 50 meV left. The size correction (after Kumagai and Oba) uses a static permittivity of 10 to 61 by axis. Of the structures in PBEsol, 24 began from random distortions, at charges of −2 and −4, and eight of these came to no usable end. Where PBEsol left other forms near the best there, the lowest few were relaxed in r²SCAN too. That stage found no clearly lower state that is counted.", "This Ca has no valence electron left to give once the defect's charge is −4, so at −2 the further holes are on the host's atoms.", "Only the nearest neighbours are listed, so longer bonds may be left out.", "Every value leaves out spin–orbit coupling, which in r²SCAN narrows the host's gap by 0.05 eV (2%).", "The host was relaxed with its symmetry kept. On a coarser k-mesh that both codes took, VASP's gap with the supercell's PAW files differs from our DFT code's in HSE06 by −0.182 eV (−5.9%), and in DD-RSH-CAM by −0.275 eV (−7.0%). The conduction-band bottom is set by our DFT code's gap, so depths below it from VASP's cells would change by as much against VASP's own.", "DD-RSH-CAM's share of exact exchange comes from the electronic permittivity in r²SCAN, and wasn't made self-consistent. Fitted to the screening in the random-phase approximation on r²SCAN's bands, its inverse range is 1.33 Å⁻¹.", "The search can still miss a lower structure. In 91 settled defects of a random sample, twelve further random starting structures at each charge that they held lowered the least energy at some Fermi level by over 0.1 eV in 11, in r²SCAN's first supercell. The median of those falls was 0.4 eV (17% of the gap), and the largest 1.9 eV. Counting unstable charges too, 27 of 424 states fell by over 0.1 eV. This record's values include no such further random structures.", "To scale any error here, 0.1 eV is 3.2% of this crystal's gap in HSE06. The tests and other runs of ours that the methods' notes cite mostly used earlier builds of the programs."], "on r²SCAN": ["Aligned by the mean electrostatic potential, HSE06's valence-band top lies 0.67 eV below r²SCAN's, and its conduction-band bottom 0.33 eV above r²SCAN's, whose gap is 2.10 eV with the supercell's settings. Unless it is said below, a deep level stays put while those edges move, so its depth changes by that edge's shift.", "With r²SCAN, VASP also relaxed the states that are stable or nearly so in a larger supercell, of 160 atoms whose images lie 13.9 Å apart, and corrected them likewise. That changed their energies by −0.18 eV at −2, −0.06 eV at −3, +0.39 eV at −3 with the hole trapped, +0.31 eV at −3 with the hole trapped in another way and +0.01 eV at −4. The results include those changes, while the structures are the first cell's. Any other charge takes the change of the nearest one that was repeated without a trapped carrier. Counting from the valence-band top, the first cell alone gave (0/−1) not settled; (−1/−2) not settled; (−2/−4) at 1.61 eV. A still larger cell might move the formation energy by up to as much again, either way.", "The level (−2/−4) takes more than one electron at once (negative U), and there the charge −3 lies 0.73 eV higher with its hole self-trapped (and its self-interaction taken out). It isn't known whether the defect can turn positive.", "At a charge of −4, it has 6 O at 2.18 to 2.35 Å, where W had 6 O at 1.75 to 2.18 Å. At a charge of −2, it has 6 O at 2.17 to 2.41 Å, where W had 6 O at 1.75 to 2.18 Å, and one O atom has moved 1.0 Å away from the defect's site, and two O have formed a bond of 1.50 Å.", "These further numbers aren't settled. The distortion that traps the hole costs 1.06 eV, so that its light would peak at 1.07 eV. With a calculated band mass of 4.1 free-electron masses, a hydrogen-like model would bind the hole at a charge of −1 by roughly 0.27 eV, though it doesn't hold for so tight an orbit.", "Whether a charge more positive than −2 is stable isn't known, since that turns on an energy that this method can't give.", "These numbers aren't settled, and are only for information. With the Fermi level at the valence-band top, the formation energy came out at 9.65 eV or less at a charge of 0 and 9.71 eV or less at −1. A bound isn't a run's energy, but that of the next charge with a weakly bound carrier added.", "With the Fermi level at the valence-band top, the formation energy is 12.32 eV at a charge of −3. By these runs that charge is never stable.", "O₂ is taken as no richer than at 1000 K and 1 bar, and all else is at 0 K.", "In such a compound of W, HSE06's gap may be too wide as well as too narrow, and the levels' depths err with it. The edges' error also passes into the formation energies of charged states, and of those with a shallow or localised carrier.", "The chemical potentials rest on energies at 0 K in r²SCAN, by our DFT code, of the elements, the host and any competing phases, each relaxed within its symmetry and searched for lower magnetic states in small cells. Those phases were picked from lists of known and predicted crystals by earlier calculations and learned potentials' estimates, so one may have been missed. Unmeasured cells that seem to be only the host with a little of the guest weren't counted.", "Between the charges −2 and −4 this Ca's Bader charge changes by only 0.03 e, so the carriers that make that difference probably lie mostly on the host's atoms."], "on HSE06": ["Our DFT code then relaxed the perfect cell and four of the defect's structures in HSE06, on the same lattice. The perfect cell's atoms moved by up to 0.07 Å, which gained 0.30 eV, and the defect's structures were given the same moves beforehand. The valence-band top and the gap of 3.17 eV are HSE06's by our DFT code for the crystal's own cell, whose atoms were relaxed likewise, but on a k-mesh and with its symmetry kept. That widened the gap by 0.06 eV.", "The study in r²SCAN has these doubts. Whether a charge more positive than −2 is stable isn't known, since that turns on an energy that this method can't give. The hybrid started only from its structures, so a level beside a charge of 0 and −1 isn't settled here either.", "At each structure's end our DFT code searched for a lower electronic state, with the net spin free. The atoms were held in that search, so it can miss a state that is lower only once they have moved. For the states that count it found none more than 0.03 eV lower.", "With r²SCAN, VASP also relaxed the states that are stable or nearly so in a larger supercell, of 160 atoms whose images lie 13.9 Å apart, and corrected them likewise. That changed their energies by −0.18 eV at −2, +0.39 eV at −3 and +0.01 eV at −4. HSE06 wasn't run in that cell, and its energies at those charges are given the same changes. Any other charge takes the change of the nearest one that was repeated without a trapped carrier. Where its own hole is spread and not trapped, that state takes the change of the one without it.", "As the Fermi level rises through the gap, the defect's charge seems to go from 0 to −1, then −2, then −4. (0/−1) isn't settled: at a charge of 0, a further hole may well be held like the one before it, but this method can't show by how much. (−1/−2) isn't settled: at a charge of −1, its hole might trap itself in so polar a crystal, and no distortion that would trap it was calculated. (−2/−4) lies 1.81 eV above the valence-band top and 1.35 eV below the conduction-band bottom. It takes more than one electron at once (negative U), and there the charge −3 lies 1.15 eV higher. It isn't known whether the defect can turn positive.", "Counting from the valence-band top, the study from r²SCAN's energies, in HSE06's gap of 3.10 eV on r²SCAN's structure, has (0/−1) not settled; (−1/−2) not settled; (−2/−4) at 1.71 eV. Not all of that study's levels are settled.", "At a charge of −4, it has 6 O at 2.16 to 2.34 Å, where W had 6 O at 1.74 to 2.18 Å.", "The defect's own relaxation in HSE06 gained 0.04 eV at −2, 0.12 eV at −3 and 0.04 eV at −4.", "In such a compound of W, HSE06's gap may be too wide as well as too narrow, and the levels' depths err with it."], "on DD-RSH-CAM": ["Our DFT code then relaxed the perfect cell and four of the defect's structures in DD-RSH-CAM, on the same lattice. The perfect cell's atoms moved by up to 0.16 Å, which gained 1.24 eV, and the defect's structures were given the same moves beforehand. The valence-band top and the gap of 3.86 eV are DD-RSH-CAM's by our DFT code for the crystal's own cell, whose atoms were relaxed likewise, but on a k-mesh and with its symmetry kept. That narrowed the gap by 0.04 eV. DD-RSH-CAM's share of exact exchange falls from 100% at short range to 19% at long range, which is the inverse of the crystal's electronic permittivity, and is half way between at 0.4 Å. Where a band edge is made of d levels whose shell isn't full, DD-RSH-CAM's gap can be far too wide: by 1 to 3 eV in the monoxides from MnO to NiO (Liu et al., 2020, J. Phys.: Condens. Matter 32, 015502). In our tests it is 0.7 eV too wide in TiO₂, whose shell is empty, and in LiCoO₂, whose cobalt has no moment, it is 6.5 eV where HSE06 gives 4.2.", "The study in r²SCAN has these doubts. Whether a charge more positive than −2 is stable isn't known, since that turns on an energy that this method can't give. The hybrid started only from its structures, so a level beside a charge of 0 and −1 isn't settled here either.", "At each structure's end our DFT code searched for a lower electronic state, with the net spin free. The atoms were held in that search, so it can miss a state that is lower only once they have moved. For the states that count it found none more than 0.03 eV lower.", "With r²SCAN, VASP also relaxed the states that are stable or nearly so in a larger supercell, of 160 atoms whose images lie 13.9 Å apart, and corrected them likewise. That changed their energies by −0.18 eV at −2, +0.39 eV at −3 and +0.01 eV at −4. DD-RSH-CAM wasn't run in that cell, and its energies at those charges are given the same changes. Any other charge takes the change of the nearest one that was repeated without a trapped carrier. Where its own hole is spread and not trapped, that state takes the change of the one without it.", "As the Fermi level rises through the gap, the defect's charge seems to go from 0 to −1, then −2, then −4. (0/−1) isn't settled: at a charge of 0, a further hole may well be held like the one before it, but this method can't show by how much. (−1/−2) isn't settled: at a charge of −1, its hole might trap itself in so polar a crystal, and no distortion that would trap it was calculated. (−2/−4) lies 2.43 eV above the valence-band top and 1.43 eV below the conduction-band bottom. It takes more than one electron at once (negative U), and there the charge −3 lies 0.93 eV higher. It isn't known whether the defect can turn positive.", "Counting from the valence-band top, the study from r²SCAN's energies, in HSE06's gap of 3.1 eV, has (0/−1) not settled; (−1/−2) not settled; (−2/−4) at 1.71 eV. That puts (−2/−4) 1.40 eV below HSE06's conduction-band bottom. Not all of that study's levels are settled.", "The defect's own relaxation in DD-RSH-CAM gained 0.16 eV at −2, 0.31 eV at −3 and 0.17 eV at −4."]}, "run_times": ["HSE06 single point, with a search for lower states, in our DFT code (64 atoms): 390 s on 8 vCPUs (AMD EPYC).", "HSE06 relaxation, with a search for lower states, in our DFT code, 5 runs (64 atoms): 168 to 1,141 s each on 8 vCPUs (AMD EPYC, Intel Xeon).", "HSE06 band edges of the host in our DFT code (16 atoms): 20 s on 16 vCPUs (AMD EPYC).", "HSE06 relaxation of the host's own cell in our DFT code (16 atoms): 77 s on 8 vCPUs (AMD EPYC).", "HSE06 band edges of the host in our DFT code (16 atoms): 58 s on 8 vCPUs (Intel Xeon).", "DD-RSH-CAM single point, with a search for lower states, in our DFT code (64 atoms): 540 s on 8 vCPUs (AMD EPYC).", "DD-RSH-CAM relaxation, with a search for lower states, in our DFT code, 5 runs (64 atoms): 377 to 1,553 s each on 8 vCPUs (AMD EPYC, Intel Xeon).", "DD-RSH-CAM band edges of the host in our DFT code (16 atoms): 30 s on 16 vCPUs (AMD EPYC).", "DD-RSH-CAM relaxation of the host's own cell in our DFT code (16 atoms): 395 s on 8 vCPUs (Intel Xeon).", "DD-RSH-CAM band edges of the host in our DFT code (16 atoms): 154 s on 8 vCPUs (Intel Xeon).", "HSE06 single point of a reference in our DFT code, 2 runs (1 atoms): 13 to 19 s each on 8 vCPUs (AMD EPYC).", "r²SCAN single point, with a search for lower states, in our DFT code, 3 runs (64 atoms): 47 to 95 s each on 8 vCPUs (AMD EPYC, Intel Xeon).", "r²SCAN single point of a reference in our DFT code, 2 runs (1 atoms): 3 to 4 s each on 8 vCPUs (AMD EPYC)."]}